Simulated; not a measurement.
{"formula": "ScInS2", "space_group": "R-3m", "property": "elastic stiffness", "method": {"name": "r²SCAN, from the stresses under strains of about 1% with the atoms relaxed, at 0 K", "program": "dft", "known_error": "In our tests of r²SCAN on semiconductors and insulators without moments, the bulk modulus was typically 6% from the measured one (167 crystals), and the shear modulus 4%, mostly too high (57)."}, "notes": ["The constants are the independent ones, in Voigt's notation, with x along a and y in the plane of a and b.", "The first three moduli are a polycrystal's, as Hill's means of Reuss's and Voigt's bounds, and they give the sound speeds and the Debye temperature. The hydrostatic bulk modulus is a single crystal's, in the limit of zero pressure. The minimum conductivity is Cahill's estimate of what vibrations alone would carry in the same solid fully disordered, at high temperature, and isn't the crystal's.", "An elastically stable crystal can still have unstable vibrations."], "caution": "The crystal's structure or ground state is in some doubt; see the notes after the results.", "structure": {"cell": {"a": 3.753, "c": 22.289}, "sites": [["Sc", "3a", 0, 0, 0], ["In", "3b", 0, 0, 0.5], ["S", "6c", 0, 0, 0.2691]], "relaxed_in": "r²SCAN", "starting_structure": "a calculated one from the Alexandria database"}, "values": {"bulk_modulus_GPa": 52.6, "shear_modulus_GPa": 29.6, "young_modulus_GPa": 74.7, "poisson_ratio": 0.26, "elastically_stable": true, "elastic_constants_GPa": {"C11": 100, "C12": 26.7, "C13": 28.7, "C33": 105, "C44": 23.4, "C14": 8.7}, "density_g_per_cm3": 4.1, "hydrostatic_bulk_modulus_GPa": 52.6, "bulk_modulus_bounds_GPa": [52.6, 52.6], "shear_modulus_bounds_GPa": [27.7, 31.4], "universal_anisotropy_index": 0.67, "bulk_over_shear_modulus": 1.78, "young_moduli_along_x_y_z_GPa": [83.5, 83.5, 91.7], "linear_compressibilities_along_x_y_z_per_TPa": [6.54, 6.54, 5.97], "longitudinal_sound_speed_km_per_s": 4.74, "transverse_sound_speed_km_per_s": 2.68, "mean_sound_speed_km_per_s": 2.99, "debye_temperature_K": 314, "minimum_lattice_thermal_conductivity_W_per_m_K": 0.7}, "ground_state": {"method": "r²SCAN", "program": "dft", "energy_above_hull_meV_per_atom": 49, "magnetic_order": "none"}, "notes_on_the_results": {"notes": ["The remaining notes are on the crystal's structure and ground state.", "Another structure of this formula, one built by analogy with a form of TlScS₂, in space group P6_3/mmc, lies 7 meV per atom below the crystal.", "At its size, the gap in r²SCAN is typically 20 to 40% too narrow, by our tests, and can be under half the real one."]}, "run_times": {"this_property": ["r²SCAN relaxation in a fixed cell for the elastic constants, 4 runs (4 atoms, 722 k-points, 3 steps): 10 to 13 s each on 16 vCPUs (AMD EPYC), summing to 47 s.", "r²SCAN relaxation in a fixed cell for the elastic constants (4 atoms, 722 k-points, 1 step): 9 s on 4 vCPUs (AMD EPYC).", "Together these used 13 vCPU-minutes."]}}